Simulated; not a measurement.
{"formula": "Li5TiP3", "space_group": "C2/c", "property": "electric field gradients and quadrupole couplings", "method": {"name": "r²SCAN", "program": "dft", "known_error": "In our tests on 74 crystals, 83 quadrupole couplings of various elements lay typically 10% from the measured ones, and within 25% four times in five, though small ones can be far off."}, "notes": ["The gradients are for atoms at rest. Vzz is the tensor's principal value of largest size. A coupling is the size of eQVzz/h, for the isotope's tabulated quadrupole moment Q (Stone, IAEA, INDC(NDS)-0833, 2021). A site's number counts its element's sites in the structure's order."], "structure": {"cell": {"a": 13.05, "b": 5.875, "c": 8.223, "beta": 108.35}, "sites": [["Li", "4e", 0, 0.2716, 0.25], ["Li", "8f", 0.1703, 0.2411, 0.5733], ["Li", "8f", 0.1716, 0.2602, 0.0976], ["Ti", "4e", 0, 0.766, 0.25], ["P", "4a", 0, 0, 0], ["P", "8f", 0.154, 0.4656, 0.826]], "relaxed_in": "r²SCAN", "starting_structure": "a calculated one from the Materials Project"}, "values": {"sites": {"Li1": {"Vzz_1e21_V_per_m2": 0.076, "asymmetry": 0.3, "isotope": "7Li", "quadrupole_coupling_size_MHz": 0.073, "highest_NQR_line_MHz": 0.037}, "Li2": {"Vzz_1e21_V_per_m2": 0.036, "asymmetry": 0.53, "isotope": "7Li", "quadrupole_coupling_size_MHz": 0.035, "highest_NQR_line_MHz": 0.018}, "Li3": {"Vzz_1e21_V_per_m2": 0.057, "asymmetry": 0.33, "isotope": "7Li", "quadrupole_coupling_size_MHz": 0.055, "highest_NQR_line_MHz": 0.028}, "Ti": {"Vzz_1e21_V_per_m2": -2.01, "asymmetry": 0.63, "Vzz_axis": "at 36° to its shortest bond (to P)", "isotope": "49Ti", "quadrupole_coupling_size_MHz": 12.0, "highest_NQR_line_MHz": 2.47}, "P1": {"Vzz_1e21_V_per_m2": -2.07, "asymmetry": 0.57}, "P2": {"Vzz_1e21_V_per_m2": -1.48, "asymmetry": 0.76}}}, "ground_state": {"method": "r²SCAN", "program": "dft", "energy_above_hull_meV_per_atom": 12, "magnetic_order": "none"}, "notes_on_the_results": {"notes": ["The remaining notes are on the crystal's structure and ground state.", "At its size, the gap in r²SCAN is typically 20 to 40% too narrow, by our tests, and can be under half the real one."]}, "run_times": {"this_property": ["r²SCAN single point with electric field gradients (18 atoms, 162 k-points): 10 s on 16 vCPUs (Intel Xeon)."]}}